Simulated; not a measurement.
{"formula": "Ag3PO4", "space_group": "R3c", "property": "band gap under pressure", "method": {"name": "r²SCAN, from cells of slightly less and more volume with the shape and atoms relaxed, at 0 K", "program": "dft", "known_error": "In our tests of r²SCAN on nine mostly stiff crystals without moments, the gap's dE/d ln V was on average 1.0 eV from the measured one and its dE/dP 7 meV per GPa, though a soft crystal's error per GPa can be many times that."}, "notes": ["The remaining notes are on the crystal's structure and ground state.", "r²SCAN puts Cu's and Ag's filled d levels too high, so such a compound's gap is typically 0.8 to 1.5 eV too narrow, and can close."], "caution": "Some of these results are doubtful; see the notes after them.", "structure": {"cell": {"a": 8.51, "c": 10.457}, "sites": [["Ag", "18b", 0.0337, 0.2652, 0], ["P", "6a", 0, 0, 0.2318], ["O", "6a", 0, 0, 0.0815], ["O", "18b", 0.087, 0.1984, 0.2785]], "relaxed_in": "r²SCAN", "starting_structure": "a calculated one from the Alexandria database"}, "values": {"gap_slope_with_pressure_meV_per_GPa": null, "gap_slope_with_log_volume_eV": null, "least_direct_gap_slope_with_log_volume_eV": null, "hydrostatic_bulk_modulus_GPa": 81.0}, "ground_state": {"method": "r²SCAN", "program": "dft", "energy_above_hull_meV_per_atom": 10, "band_gap_eV": 0.94, "magnetic_order": "none"}, "notes_on_the_results": {"notes": ["With 2% less and more volume (steps of 0.02 in ln V), and the shape and atoms relaxed, the pressure changes by +1.74 and −1.50 GPa, which is a bulk modulus of 81.0 GPa. Each 1% of volume changes a by 0.21% and c by 0.58%.", "The r²SCAN gap changes by −40 meV when squeezed and by +58 meV when stretched. Those make no single slope. The squeezed side alone gives a dE/d ln V of 1.98 eV and the stretched side 2.90, and neither counts as a result.", "The least direct gap changes by −37 meV when squeezed and by +53 meV when stretched. Those make no single slope. The squeezed side alone gives a dE/d ln V of 1.87 eV and the stretched side 2.65, and neither counts as a result.", "The remaining notes are on the crystal's structure and ground state.", "The crystal lies 10 meV per atom above another structure of this formula, one built by analogy with a form of Ag₃VO₄, in space group C2/c."]}, "run_times": {"this_property": ["r²SCAN relaxation in a fixed cell, 5 runs (16 atoms, 196 k-points): from 16 s (4 steps) to 27 s (6 steps) on 16 vCPUs (AMD EPYC), summing to 1.8 min.", "r²SCAN single point with band energies, 3 runs (16 atoms, bands at 28 k-points): from 20 s (54 k-points) to 24 s (108 k-points) on 4 vCPUs (AMD EPYC), summing to 66 s.", "Together these used 33 vCPU-minutes."]}}